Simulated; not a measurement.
{"formula": "Rb2CdCl3F", "space_group": "Immm", "property": "spin–orbit splittings at the band edges", "method": {"name": "r²SCAN with spin–orbit coupling", "program": "dft", "known_error": "In our tests on 11 semiconductors with no atom heavier than tellurium, r²SCAN's split-off energies were typically 5% under the measured ones (in Carrier and Wei, arXiv:cond-mat/0403409), while its gaps are usually too narrow, and its spin splittings have had only one test against measurement (Sakano et al., arXiv:1205.3005)."}, "notes": ["The bands, and so the gap, were made self-consistent with spin–orbit coupling, with no atom moved.", "The crystal has an inversion, which with time reversal keeps every level twofold, so no band's spins are split.", "Coordinates of k are in the reciprocal axes of the conventional cell.", "The remaining notes are on the crystal's structure and ground state.", "The gap of a halide in r²SCAN+rVV10 is typically 25 to 35% too narrow, by our tests."], "values": {"r²SCAN_gap_without_the_coupling_eV": 4.2, "r²SCAN_gap_with_the_coupling_eV": 4.19, "valence_top_at": "zone-boundary point k = (0.5, 0.5, 0)", "conduction_bottom_at": "Γ", "valence_spin_splitting_meV": 0, "valence_spin_splitting_coefficient_α_eV_Å": 0, "conduction_spin_splitting_meV": 0, "conduction_spin_splitting_coefficient_α_eV_Å": 0}, "structure": {"cell": {"a": 4.421, "b": 5.165, "c": 16.505}, "sites": [["Rb", "4i", 0, 0, 0.3564], ["Cd", "2a", 0, 0, 0], ["Cl", "2d", 0.5, 0, 0.5], ["Cl", "4i", 0, 0, 0.1598], ["F", "2b", 0, 0.5, 0.5]], "relaxed_in": "r²SCAN+rVV10", "starting_structure": "a calculated one from the Alexandria database"}, "ground_state": {"method": "r²SCAN+rVV10", "program": "dft", "energy_above_hull_meV_per_atom": 22, "magnetic_order": "none"}, "notes_on_the_results": {"notes": ["Without the coupling, neither edge is a threefold level that lies clear of the other bands, so no split-off energy is given."]}, "run_times": {"this_property": ["r²SCAN single point, 2 runs (7 atoms): 7 s (64 k-points) and 8 s (240 k-points) on 4 vCPUs (AMD EPYC).", "r²SCAN single point with band energies, 2 runs (7 atoms, 64 k-points): 4 s (bands at 9 k-points) and 10 s (bands at 60 k-points) on 4 vCPUs (AMD EPYC).", "r²SCAN+SOC single point with band energies (7 atoms, 64 k-points, with a search for the band edges over many further k-points): 17 s on 16 vCPUs (AMD EPYC).", "Together these used 6.5 vCPU-minutes."]}}